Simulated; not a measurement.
{"formula": "PbRe2O8", "space_group": "P31m", "property": "lattice thermal conductivity", "of": {"temperature_K": 300}, "method": {"name": "the phonons' Boltzmann equation with three-phonon, four-phonon and isotope scattering, and wave-like tunnelling between branches, on forces from r²SCAN", "program": "The DFT code, phono3py 4.13 and FourPhonon 1.3, with our own scripts for the force constants", "known_error": "In our tests near 300 K, some in PBEsol, crystals that were too anharmonic for this method or had imaginary modes came out at 0.3 to 4 times the measured value."}, "notes": ["The crystal is taken as perfectly ordered, and any mixing of its elements on one kind of site, as in a solid solution, would usually lower the conductivity, and greatly if their masses differ widely.", "An element's sites are numbered in the order in which the structure lists them.", "Wavevectors q are in the reciprocal axes of the conventional cell.", "The vibrations are calculated without spin–orbit coupling, which can shift them with such heavy atoms.", "The remaining notes are on the crystal's structure and ground state.", "The gap in r²SCAN is typically 20 to 30% too narrow, by our tests.", "With spin–orbit coupling a gap in r²SCAN is usually too narrow, so it needn't be nearer the real one than the gap without."], "caution": "Some of these results are doubtful; see the notes after them.", "structure": {"cell": {"a": 11.362, "c": 4.65}, "sites": [["Pb", "1a", 0, 0, 0], ["Pb", "2b", "1/3", "2/3", 0.4539], ["Re", "3c", 0.2882, 0, 0.4886], ["Re", "3c", 0.6206, 0, 0.9864], ["O", "3c", 0.1426, 0, 0.6037], ["O", "3c", 0.2864, 0, 0.1209], ["O", "3c", 0.6154, 0, 0.6188], ["O", "3c", 0.7669, 0, 0.0894], ["O", "6d", 0.1446, 0.4335, 0.6031], ["O", "6d", 0.1473, 0.6235, 0.1018]], "relaxed_in": "r²SCAN", "starting_structure": "a calculated one from the Materials Project"}, "values": {"conductivity_W_per_m_K": null}, "ground_state": {"method": "r²SCAN", "program": "dft", "energy_above_hull_meV_per_atom": 0, "magnetic_order": "none"}, "notes_on_the_results": {"notes": ["The conductivity isn't settled, since the calculation gives its phonons a mean width of 18.5% of their frequencies, counting none as over 100%, which is too wide for the method, whose limit is 8%. That width may be the method's error, since the crystal has stiff bonds, with phonons up to 1017 cm⁻¹, and where such bonds swing, as in a molecular ion, this method can overstate four-phonon scattering. Without four-phonon scattering, whose calculated rates are unsure once they are so high, the mean width would be 6.9%. The fitted force constants give no imaginary phonon.", "The solution itself came to 0.64 W/(m K), as a mean over directions. That and the figures below may be far off, and count as no values. In our tests, crystals that were too anharmonic mostly came out at 0.4 to 0.9 times their measured conductivities, but CuI at 4 times. The force constants were fitted to the forces in 48 randomly displaced supercells, with Born charges found by perturbation theory with r²SCAN.", "By direction, the solution came to 0.58 W/(m K) in the plane of a and b, and 0.76 along c.", "The heat capacity is 1.97 MJ/(m³ K). In displacements as large as classical thermal motion's, the cubic forces are 14% of the harmonic ones. The strongest bonds set that figure, which says little of a loosely held atom. Over all the modes, most of which carry little heat, the phonons' widths are on average 18.5% of their frequencies, and would be 6.9% without four-phonon scattering. Four-phonon collisions make 38% of the scattering of those that carry the heat.", "Half of the heat is carried by phonons below 34 cm⁻¹, and nine tenths below 348, in a spectrum that reaches 1017 and whose widest gap runs from 369 to 862. Half is carried by free paths of over 1.0 nm, in modes that hold 3.1% of the heat capacity. Half is carried by phonons that are faster than 1.1 km/s, and half by those that live longer than 1.4 ps. These medians follow whichever modes still carry the heat, so more scattering can raise them.", "By frequency, in steps of 50 cm⁻¹ from zero, the shares of the heat are 57, 7, 8, 6, 0, 0, 12 and 7%, with 2% above 400. By branch, counted from the lowest at each wavevector, the first 6 carry 14, 16, 8, 12, 2 and 2%, and the other 93 together 47%.", "These are the 8 modes with the largest shares of the heat on this mesh of 225 wavevectors, each with its number of equivalent wavevectors, its frequency, speed and lifetime, and their joint share: branch 4 at q = (1/5, 0, 1/9), ×12, 24 cm⁻¹, 2.1 km/s, 3.2 ps, 5.2%; branch 2 at q = (1/5, 0, 1/9), ×12, 14 cm⁻¹, 1.6 km/s, 4.8 ps, 4.9%; branch 2 at q = (1/5, 0, 0), ×6, 11 cm⁻¹, 1.5 km/s, 11 ps, 4.8%; branch 4 at q = (1/5, 0, 0), ×6, 20 cm⁻¹, 2.5 km/s, 3.7 ps, 4.5%; branch 1 at q = (1/5, 0, 0), ×6, 8 cm⁻¹, 1.1 km/s, 16 ps, 3.8%; branch 3 at q = (0, 0, 1/9), ×2, 19 cm⁻¹, 2.2 km/s, 6.6 ps, 2.8%; branch 1 at q = (1/5, 0, 1/9), ×12, 10 cm⁻¹, 1.2 km/s, 4.7 ps, 2.6%; branch 1 at q = (0, 0, 1/9), ×2, 9 cm⁻¹, 1.2 km/s, 8.2 ps, 1.0%. The modes nearest Γ also stand for the longer waves that the mesh misses, so their shares, and those of the lowest frequencies, depend on the mesh. The four-phonon rates are sampled at random, so the lifetime and share of a mode that is scattered mostly that way can be far off.", "It would be 27% higher without four-phonon scattering, the same with one isotope of each element, and the same by relaxation times, which treat every collision as resisting the flow. Tunnelling between modes gives 72% of it, or 0.46 W/(m K), which is left out of the shares of the heat above. Our own correction for the longest sound waves, which phono3py's mesh samples poorly, gives 3% of the conductivity. In grains of 100 nm, whose walls scatter every phonon, it is 0.64 W/(m K), or 100% as much. That includes 0.46 W/(m K) of tunnelling, which was calculated again with the walls' scattering added to the modes' widths. Of the heat in those grains, tunnelling aside, half is carried below 37 cm⁻¹ and nine tenths below 349, and the lowest three branches carry 36%. With tunnelling, the conductivity within such a grain is 0.58 W/(m K) along a, 0.58 along b and 0.75 along c. Tunnelling isn't calculated again for the mean values without four-phonon scattering and with one isotope of each element, but is held at 0.46 W/(m K).", "By the fitted force constants, the lowest optical mode at Γ is 18 cm⁻¹, with 45% of its kinetic energy on Re (30% on Re2 and 15% on Re1), 39% on Pb (39% on Pb2) and 17% on O; and the lowest mode of the waves that double the cell, at M, is 15 cm⁻¹, with 54% of its kinetic energy on Re (35% on Re2 and 19% on Re1), 27% on Pb (27% on Pb2) and 19% on O. Under 40 cm⁻¹ the fit can be off by tens of cm⁻¹, and can hide a weak instability. A mode can be low because its atoms are heavy, so these shares needn't show which atom is held most loosely.", "At 300 K its phonons are strongly damped. Heat then also shifts their frequencies, which is left out, and can change the value by a third or more. The widths and the four-phonon share may be too high, and the conductivity too low, since the crystal has stiff bonds, with phonons up to 1017 cm⁻¹, and where such bonds swing, as in a molecular ion, this method can overstate four-phonon scattering.", "A separate calculation of its harmonic spectrum, by frozen waves, found no imaginary mode at its own wavevectors.", "The remaining notes are on the crystal's structure and ground state.", "The ground state's band edges weren't searched for again with spin–orbit coupling, so its gap with that may be too wide."]}, "run_times": {"this_property": ["Drawing of randomly displaced supercells: 3 s on 4 vCPUs (AMD EPYC).", "r²SCAN single point, 50 runs: from 7 s (132 atoms, 1 k-point) to 44 s (165 atoms, 4 k-points) on 16 vCPUs (AMD EPYC), summing to 17 min.", "r²SCAN single point, 2 runs (99 atoms, 1 k-point): 15 s each on 4 vCPUs (AMD EPYC).", "r²SCAN DFPT permittivity and Born charges with their ground state (33 atoms, 20 k-points, further k-points of its own for the field's response): 22 s on 16 vCPUs (AMD EPYC).", "phono3py and FourPhonon, phonon Boltzmann transport with three-phonon scattering and randomly sampled four-phonon processes, after a fit of force constants to given forces (33 atoms, 225 three-phonon q-points): 8.4 min on 16 vCPUs (AMD EPYC).", "Together these used 7.0 vCPU-hours."]}}